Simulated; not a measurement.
{"formula": "Hf2TiTe4", "space_group": "C2/m", "property": "electric field gradients and quadrupole couplings", "method": {"name": "r²SCAN+rVV10", "program": "dft", "known_error": "In our tests on 74 crystals, none a known magnet or with a U, 83 quadrupole couplings lay typically 10% from the measured ones, but small ones can be far off, and in four salts with nearly degenerate d orbitals Fe's Mössbauer splittings were mostly 1.6 to 3 times too large."}, "notes": ["The gradients are for atoms at rest. Vzz is the tensor's principal value of largest size. A coupling is the size of eQVzz/h, for the isotope's tabulated quadrupole moment Q (Stone, IAEA, INDC(NDS)-0833, 2021). A site's number counts its element's sites in the structure's order.", "Spin–orbit coupling is left out, which can move the gradients at and beside Hf and Te. In our tests it moved some heavy elements' by next to nothing, and Bi's in Bi₂Se₃ by over half.", "The gradients are those of the magnetic state, whose order, uneven filling of the orbitals or slight distortion can give a site a gradient or an asymmetry that the structure's symmetry forbids. Where it makes a site's atoms differ, the largest is given. An NQR line leaves out the hyperfine field of that order, which would split it.", "The remaining notes are on the crystal's structure and ground state.", "r²SCAN+rVV10 can give a metal moments that are too large, or that the real one lacks, and can choose the wrong order."], "caution": "Some of these results are doubtful; see the notes after them.", "values": {"sites": {"Hf": {"Vzz_1e21_V_per_m2": -10.1, "asymmetry": 0.16, "isotope": "177Hf", "quadrupole_coupling_size_MHz": 827, "highest_NQR_line_MHz": 177}, "Ti": {"Vzz_1e21_V_per_m2": -3.26, "asymmetry": 0.07, "Vzz_axis": "at 16° to its shortest bond (to Te)", "isotope": "49Ti", "quadrupole_coupling_size_MHz": 19.4, "highest_NQR_line_MHz": 4.17}, "Te1": {"Vzz_1e21_V_per_m2": 5.2, "asymmetry": 0.55}, "Te2": {"Vzz_1e21_V_per_m2": -3.78, "asymmetry": 0.24}}}, "structure": {"cell": {"a": 14.995, "b": 3.871, "c": 6.999, "beta": 116.77}, "sites": [["Hf", "4i", 0.2518, 0, 0.2913], ["Ti", "2a", 0, 0, 0], ["Te", "4i", 0.106, 0, 0.4452], ["Te", "4i", 0.369, 0, 0.0384]], "relaxed_in": "r²SCAN+rVV10", "starting_structure": "a calculated one from the Alexandria database"}, "ground_state": {"method": "r²SCAN+rVV10", "program": "dft", "energy_above_hull_meV_per_atom": 6, "magnetic_order": "antiferromagnetic"}, "notes_on_the_results": {"notes": ["At Hf, Te1 and Te2, a coarser mesh of k-points may change the gradient by up to a quarter, or by 0.04 × 10²¹ V/m² where it is small."]}, "run_times": {"this_property": ["r²SCAN+rVV10 single point with electric field gradients, 2 runs (14 atoms, spin-polarised): 64 s (294 k-points) and 2.3 min (576 k-points) on 16 vCPUs (AMD EPYC)."]}}